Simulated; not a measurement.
{"formula": "Mn4ZnGaC2", "space_group": "P-6m2", "property": "magnetic moments under pressure", "method": {"name": "r²SCAN, from cells of slightly less and more volume with the shape and atoms relaxed, at 0 K", "program": "dft", "known_error": "In our tests of r²SCAN on three strongly magnetic metals, the net moment's fall with pressure was within 12% of the measured one in two of them, but three times too small in YFe₂, and in 29 crystals whose d ln m/d ln V was 1 or more, another meta-GGA found no magnetic order in half, and typically differed by a factor of two in the rest."}, "notes": ["r²SCAN can give V, Cr or Mn moments that are too large, or that the real metal lacks, and may then make it far too soft. In one test, on ten metals in which a third or more of the atoms were of those elements and had at least 1 μB, three bulk moduli were 24 to 43% below the measured ones, and the rest within 18%.", "The remaining notes are on the crystal's structure and ground state.", "r²SCAN can give a metal moments that are too large, or that the real one lacks, and can choose the wrong order."], "structure": {"cell": {"a": 2.891, "c": 12.613}, "sites": [["Mn", "2g", 0, 0, 0.3366], ["Mn", "2h", "1/3", "2/3", 0.1675], ["Zn", "1a", 0, 0, 0], ["Ga", "1d", "1/3", "2/3", 0.5], ["C", "2i", "2/3", "1/3", 0.251]], "relaxed_in": "r²SCAN", "starting_structure": "a calculated one from the Open Quantum Materials Database"}, "values": {"log_moment_slope_with_log_volume": 0.69, "hydrostatic_bulk_modulus_GPa": 150}, "ground_state": {"method": "r²SCAN", "program": "dft", "energy_above_hull_meV_per_atom": 15, "magnetic_order": "antiferromagnetic"}, "notes_on_the_results": {"notes": ["With 2% less and more volume (steps of 0.02 in ln V), and the shape and atoms relaxed, in the same magnetic order, the pressure changes by +3.13 and −2.87 GPa, which is a bulk modulus of 150 GPa. Each 1% of volume changes a by 0.33% and c by 0.34%.", "The integral of the spin density's size, which is 1.54 μB per atom, changes by −1.39% when squeezed and by +1.37% when stretched, so d ln m/d ln V is 0.69."]}, "run_times": {"this_property": ["r²SCAN relaxation in a fixed cell, 5 runs (8 atoms, 1,156 k-points, spin-polarised): from 18 s (2 steps) to 27 s (3 steps) on 16 vCPUs (AMD EPYC), summing to 1.9 min."]}}